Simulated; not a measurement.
{"formula": "InAlF6", "space_group": "R-3", "property": "effective masses", "method": {"name": "r²SCAN without spin–orbit coupling or phonons, as the bare bands' conductivity masses, averaged over each edge's carriers at 300 K", "program": "The DFT code and BoltzTraP2 26.3.1", "known_error": "We have no test on bands as narrow as its holes', whose masses depend strongly on the functional, and whose real carriers often hop as small polarons, while in our tests the electrons' masses of 12 semiconductors were 8% off HSE06's."}, "notes": ["A carrier's mass is the harmonic mean over directions.", "The distance to the next band is the least at one k-point, among the states within 0.1 eV of the edge.", "Coordinates of k are in the reciprocal axes of the conventional cell.", "The remaining notes are on the crystal's structure and ground state.", "The gap of a halide in r²SCAN is typically 25 to 35% too narrow, by our tests."], "structure": {"cell": {"a": 5.067, "c": 13.488}, "sites": [["In", "3a", 0, 0, 0], ["Al", "3b", 0, 0, 0.5], ["F", "18f", 0.027, 0.3944, 0.2441]], "relaxed_in": "r²SCAN", "starting_structure": "a calculated one from the Alexandria database"}, "values": {"electron_mass_mₑ": 0.62, "electron_masses_by_direction_mₑ": {"in the ab plane": 0.63, "along c": 0.58}, "electron_density_of_states_mass_mₑ": 0.61, "effective_density_of_conduction_states_at_300_K_per_cm3": 1.2e+19, "conduction_bottom_at": "Γ", "distance_to_the_next_conduction_band_eV": "over 5", "hole_mass_mₑ": 9.3, "hole_masses_by_direction_mₑ": {"in the ab plane": 9.2, "along c": 9.5}, "hole_density_of_states_mass_mₑ": 20, "effective_density_of_valence_states_at_300_K_per_cm3": 2.2e+21, "valence_top_at": "zone-boundary point k = (0, 0.5, 1)", "distance_to_the_next_valence_band_eV": 0.0}, "ground_state": {"method": "r²SCAN", "program": "dft", "energy_above_hull_meV_per_atom": 0, "magnetic_order": "none"}, "notes_on_the_results": {"notes": ["Electrons, whose edge lies at Γ: 0.63 mₑ in the ab plane and 0.58 along c, with a harmonic mean of 0.62. Their density-of-states mass, with all bands and valleys, is 0.61 mₑ. At the edge's own wavevector, the next band lies 6.44 eV higher. Among the states within 0.1 eV of the edge, that vertical distance falls to about 6.04 eV."]}, "run_times": {"this_property": ["r²SCAN single point with band energies, 2 runs (8 atoms, 98 k-points): 8 s (bands at 90 k-points) and 8 s (bands at 94 k-points) on 4 vCPUs (AMD EPYC).", "r²SCAN single point with band energies, 3 runs (8 atoms, 98 k-points): from 6 s (bands at 299 k-points) to 7 s (bands at 320 k-points) on 16 vCPUs (AMD EPYC), summing to 19 s.", "BoltzTraP2, band interpolation and Boltzmann transport (8 atoms, 7 bands, 447 irreducible k-points): 11 s on 4 vCPUs (AMD EPYC).", "Together these used 6.9 vCPU-minutes."]}}